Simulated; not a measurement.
{"material": "LiPtGa2", "structure_type": "space group Fm-3m", "space_group": "Fm-3m (225)", "method": "Plane-wave PAW DFT, on a perfect, fully ordered crystal. r²SCAN, PBEsol and RPBE each relaxed it at 0 K within its space group, and searched its primitive cell for a lower electronic or magnetic state. Each keeps its own lattice. The main method is r²SCAN, whose lattice and moments any further method takes, with no such search. Spin–orbit coupling is left out unless it's named. Each film or square line is a flawless single crystal at 295 K, with the bulk's bands, and with walls that are assumed to scatter every electron diffusely. Grain boundaries, liners, surface states and confinement are left out, so the narrowest widths only show that model's limit. It's solved in the relaxation-time approximation, in which each state takes the transport time of the nearest patch of the Fermi surface in the bulk's full Boltzmann solution for scattering by phonons. A mean is over 192 evenly spread orientations, as for long grains in series.", "lab_check": "This model passed its lab check on elemental metals' films. With diffuse faces the main method differed from 16 measured rises in resistivity of thin single-crystal films, of 6 elemental metals and nearly all from one laboratory, by 39% on average (12 too low), where our limit for passing is 50%, and gave about half of the one magnet's. It differed from 12 less certain values by a factor of 1.5 on average. An earlier study of this model missed a stricter limit on more films. Lines are unchecked. No compound has a firm check.", "conventional_cell_by_method": {"r²SCAN": {"a_A": 6.103}, "PBEsol": {"a_A": 6.0861}, "RPBE": {"a_A": 6.2307}}, "primitive_cell_in_r²SCAN": {"vectors_A": [[0.0, 3.0515, 3.0515], [3.0515, 0.0, 3.0515], [3.0515, 3.0515, 0.0]], "fractional_sites": [["Li", 0.0, 0.0, 0.0], ["Pt", 0.5, 0.5, 0.5], ["Ga", 0.25, 0.25, 0.25], ["Ga", 0.75, 0.75, 0.75]]}, "largest_difference_from_a_fuller_solution_on_the_Cartesian_axes_at_5_to_20_nm_percent": {"r²SCAN": 0.8, "PBEsol": 0.8, "RPBE": 0.7, "r²SCAN with spin–orbit coupling": 0.4}, "widths_nm": [2, 3, 4, 5, 7, 10, 15, 20, 30, 50], "mean_resistivity_uohm_cm": {"r²SCAN": {"bulk": 10.6, "film": [34.3, 27.2, 23.4, 21.0, 18.1, 15.9, 14.1, 13.1, 12.2, 11.5], "line": [63.7, 46.2, 37.4, 32.0, 25.8, 21.2, 17.5, 15.7, 13.9, 12.5]}, "PBEsol": {"bulk": 9.69, "film": [33.0, 26.0, 22.3, 20.0, 17.2, 15.0, 13.2, 12.3, 11.3, 10.6], "line": [62.7, 45.3, 36.4, 31.1, 24.9, 20.3, 16.6, 14.8, 13.0, 11.6]}, "RPBE": {"bulk": 11.0, "film": [35.3, 28.0, 24.1, 21.7, 18.8, 16.5, 14.6, 13.7, 12.7, 12.0], "line": [65.8, 47.8, 38.6, 33.1, 26.7, 21.9, 18.1, 16.2, 14.4, 13.0]}, "r²SCAN with spin–orbit coupling": {"bulk": 12.3, "film": [38.5, 30.6, 26.3, 23.7, 20.5, 18.0, 16.0, 15.0, 14.1, 13.3], "line": [70.2, 51.1, 41.5, 35.6, 28.8, 23.7, 19.7, 17.8, 15.8, 14.3]}}, "least_and_most_of_the_orientations_tried_in_r²SCAN_uohm_cm": {"film": {"5 nm": [19.1, 22.6], "10 nm": [15.0, 16.6], "20 nm": [12.7, 13.4]}, "line": {"5 nm": [27.9, 34.3], "10 nm": [19.5, 22.1], "20 nm": [15.0, 16.0]}}, "by_top_face_in_r²SCAN_uohm_cm": {"(001), with the current along [110]": {"film": {"5 nm": 21.7, "10 nm": 16.4, "20 nm": 13.4}, "line": {"5 nm": 33.9, "10 nm": 21.7, "20 nm": 15.8}}, "(001), with the current at right angles to [110]": {"film": {"5 nm": 21.7, "10 nm": 16.4, "20 nm": 13.4}, "line": {"5 nm": 33.9, "10 nm": 21.7, "20 nm": 15.8}}, "(110), with the current along [1-10]": {"film": {"5 nm": 19.1, "10 nm": 15.0, "20 nm": 12.7}, "line": {"5 nm": 33.9, "10 nm": 21.7, "20 nm": 15.8}}, "(110), with the current at right angles to [1-10]": {"film": {"5 nm": 19.7, "10 nm": 15.5, "20 nm": 13.1}, "line": {"5 nm": 31.1, "10 nm": 21.2, "20 nm": 15.8}}, "(111), with the current along [10-1]": {"film": {"5 nm": 22.6, "10 nm": 16.4, "20 nm": 13.3}, "line": {"5 nm": 34.3, "10 nm": 22.1, "20 nm": 16.0}}, "(111), with the current at right angles to [10-1]": {"film": {"5 nm": 22.6, "10 nm": 16.4, "20 nm": 13.3}, "line": {"5 nm": 31.9, "10 nm": 21.0, "20 nm": 15.6}}}, "mean_resistivity_of_a_10_nm_line": {"range_across_methods_as_percent_of_their_mean": 16.0, "over_copper's_in_the_same_functional": {"r²SCAN": 2.6, "PBEsol": 2.53, "RPBE": 2.52, "r²SCAN with spin–orbit coupling": 2.92}}, "mean_resistivity_of_a_5_nm_line": {"range_across_methods_as_percent_of_their_mean": 14.0, "over_copper's_in_the_same_functional": {"r²SCAN": 2.21, "PBEsol": 2.17, "RPBE": 2.15, "r²SCAN with spin–orbit coupling": 2.45}}, "run_times": ["r²SCAN relaxation of the crystal, with a search for lower electronic states, in the DFT code (4 atoms): 20 s on 32 vCPUs (AMD EPYC).", "PBEsol relaxation of the crystal, with a search for lower electronic states, in the DFT code (4 atoms): 15 s on 32 vCPUs (AMD EPYC).", "RPBE relaxation of the crystal, with a search for lower electronic states, in the DFT code (4 atoms): 16 s on 32 vCPUs (AMD EPYC).", "r²SCAN phonons and phonon-limited resistivity, in the DFT code (4 atoms): 42 s on one H100.", "PBEsol phonons and phonon-limited resistivity, in the DFT code (4 atoms): 340 s on 32 vCPUs (AMD EPYC 9755).", "RPBE phonons and phonon-limited resistivity, in the DFT code (4 atoms): 149 s on 32 vCPUs (AMD EPYC).", "r²SCAN with spin–orbit coupling phonons and phonon-limited resistivity, in the DFT code (4 atoms): 99 s on one H100."]}